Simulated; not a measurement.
{"formula": "Mo2CoRh5", "space_group": "Amm2", "property": "relaxed structure and formation energy", "method": {"name": "r²SCAN", "program": "dft", "known_error": "On magnetic metals in our tests, it missed measured formation enthalpies by 0.08 eV per atom and volumes by 2% on average. Its competing phases and elements may have used any of our builds. Put on one zero, their energies agreed within 0.13 meV per atom in nine of ten, but about one magnetic run in fifty ended in another state."}, "notes": ["A learned potential took the relaxation's first steps, and DFT finished it. No distortion of lower symmetry was looked for, except any that an order of spins or orbitals brings, so the crystal may be unstable against one.", "The hull is built from a list of measured and predicted phases of these elements, in the same method. Most of those were relaxed by a learned potential and then loosely by DFT, which in a few left the potential's cell as it was.", "In our tests the cohesive energies of 22 transition metals missed by 0.4 eV per atom on average, and a compound carries its elements' errors in proportion.", "The states at the Fermi level are averaged over about 0.1 eV.", "A label such as Mo1 counts that element's sites, in the structure's order.", "The formation energy is relative to bcc Mo, ferromagnetic fcc Co (lower in r²SCAN than its usual form) and fcc Rh.", "Our list of phases has no other structure of this formula, so none was compared.", "r²SCAN puts the magnetic metals Cr, Fe and Co too low in energy beside many of their compounds, so one that has been made can seem unstable, most of all where that element is among its competing phases. In our tests, the formation energies of CoSb, Co₂P, Zr₂Co, HfCo₂, FeGe, FeSi and Cr₃Si lay about 0.1 to 0.2 eV per atom above measured ones, but those of Pt's alloys with Cr or Fe (CrPt₃, FePt, FePt₃ and Fe₃Pt) lay about as far below.", "r²SCAN can give a metal moments that are too large, or that the real one lacks, and can choose the wrong order."], "structure": {"cell": {"a": 4.325, "b": 5.424, "c": 9.357}, "sites": [["Mo", "2a", 0, 0, 0], ["Mo", "2b", 0.5, 0, 0.3384], ["Co", "2a", 0, 0, 0.502], ["Rh", "2b", 0.5, 0, 0.8322], ["Rh", "4d", 0, 0.2504, 0.2534], ["Rh", "4e", 0.5, 0.2473, 0.5802]], "relaxed_in": "r²SCAN", "before_relaxation": {"source": "a calculated one from the Open Quantum Materials Database", "space_group": "Amm2", "cell": {"a": 4.328, "b": 5.467, "c": 9.46}, "sites": [["Mo", "2a", 0, 0, 0], ["Mo", "2b", 0.5, 0, 0.3378], ["Co", "2a", 0, 0, 0.4983], ["Rh", "2b", 0.5, 0, 0.8322], ["Rh", "4d", 0, 0.2499, 0.2504], ["Rh", "4e", 0.5, 0.2448, 0.5801]]}}, "values": {"formation_energy_eV_per_atom": -0.202, "energy_above_hull_meV_per_atom": 24, "cohesive_energy_eV_per_atom": 5.6, "band_gap_eV": 0.0, "states_at_fermi_level_per_eV_per_atom": 0.7, "unenhanced_sommerfeld_coefficient_mJ_per_K2_per_mol_of_atoms": 1.65, "density_g_per_cm3": 11.58, "volume_Å3_per_atom": 13.72, "magnetic_order": "antiferromagnetic", "kind_of_order_is_decided_in_this_method": true, "net_moment_μB_per_formula_unit": 0.0, "dimensions_of_bonding": 3, "is_polar": true, "nearest_neighbours_Å": {"Mo–Rh": 2.63, "Co–Rh": 2.65, "Rh–Rh": 2.66}, "neighbours": {"Mo1": "10 Rh (8 at 2.67 and 2 at 2.73 Å) and 2 Co at 2.71 Å [anticuboctahedron]", "Mo2": "10 Rh at 2.63 to 2.78 Å and 2 Co at 2.65 Å [anticuboctahedron]", "Co": "8 Rh (4 at 2.65, 2 at 2.69 and 2 at 2.71 Å) and 4 Mo (2 at 2.65 and 2 at 2.71 Å) [anticuboctahedron]", "Rh1": "8 Rh (4 at 2.66, 2 at 2.70 and 2 at 2.71 Å) and 4 Mo (2 at 2.67 and 2 at 2.71 Å) [anticuboctahedron]", "Rh2": "6 Rh at 2.66 to 2.72 Å, 4 Mo (3 at 2.67 and 1 at 2.73 Å) and 2 Co at 2.69 and 2.71 Å [anticuboctahedron]", "Rh3": "4 Mo (1 at 2.63, 2 at 2.67 and 1 at 2.78 Å), 2 Co at 2.65 Å and 6 Rh at 2.68 to 2.74 Å [anticuboctahedron]"}, "shortest_distances_of_other_pairs_Å": {"Mo–Mo": 3.78}, "lowest_mixture_of_other_formulas": [{"formula": "MoRh3", "space_group": "P6_3/mmc", "share_of_atoms": 0.5, "formation_energy_eV_per_atom": -0.262, "structure_is_from": "the Materials Project"}, {"formula": "MoRh2", "space_group": "Pnma", "share_of_atoms": 0.375, "formation_energy_eV_per_atom": -0.256, "structure_is_from": "Alexandria"}, {"formula": "Co", "share_of_atoms": 0.125}], "energy_above_that_mixture_meV_per_atom": 24}, "run_times": {"relaxation_and_ground_state": ["The learned potential PET-OMat, first guess at the structure, which DFT may not use (8 atoms): 13 s on 4 vCPUs (AMD EPYC).", "r²SCAN single point, 6 runs (8 atoms): from 14 s (420 k-points, light settings) to 37 s (420 k-points, spin-polarised, light settings) on 4 vCPUs (AMD EPYC), summing to 2.6 min.", "r²SCAN single point, 7 runs (spin-polarised): from 18 s (16 atoms, 216 k-points, light settings) to 35 s (16 atoms, 432 k-points) on 16 vCPUs (AMD EPYC), summing to 2.8 min.", "r²SCAN relaxation, 2 runs (spin-polarised): 26 s (8 atoms, 360 k-points, 6 steps) and 26 s (16 atoms, 180 k-points, 5 steps) on 16 vCPUs (AMD EPYC).", "r²SCAN single point with band energies (16 atoms, 432 k-points, bands at 195 k-points, spin-polarised): 80 s on 16 vCPUs (AMD EPYC).", "Together these used 91 vCPU-minutes."]}}